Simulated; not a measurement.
{"material": "amorphous Si₇₆La₁₈Al₆ oxynitride with 59% N", "family": "silicate glasses and oxynitrides", "design": {"base": "Si", "second": "La", "second_percent": 18, "third": "Al", "third_percent": 6, "fourth": null, "fourth_percent": 0, "nitrogen": 59}, "nominal_atomic_percent": {"Al": 2.45, "La": 7.34, "N": 34.94, "O": 24.28, "Si": 31.0}, "method": "One cell of this glass, which learned potentials quenched from the melt and DFT then relaxed. One cell's values scatter about the glass's. Springs kept the hot anions from pairing. So fast a quench leaves more disorder than a real glass has, and the composition may really crystallise or unmix. VASP then calculated the cells in r²SCAN+rVV10 at one k-point, without spin. A learned potential proposes how the ions follow a strain or a field, and directions in which it slides are pinned. That can leave one cell's modulus a fifth too high. The moduli are Voigt's averages, an upper bound. Neighbours are counted within 1.32 times the cation's usual distance to its three nearest anions, and their means are over the cations. The mean bond length averages each kind of bond's median. The formation energy is from the elements' crystals and molecules, with no correction. The electrons' responses are plain r²SCAN's. The spectrum is of independent electrons on a finer mesh, with the empty bands raised by HSE06's shift. Tauc's line is fitted where α is 30,000 to 200,000 per cm, and no gap is given where it ends well below the cells' lowest transitions. The index is at 633 nm, from ε∞ in a finite field, with that spectrum's dispersion.", "check_against_measurements": {"summary": "Against measurements on dense films and bulk glasses of oxides and oxynitrides, this method's mean error, and its root-mean-square error in a change, were: density 1% low and 5% (45 cases); Young's modulus 18% low and 21% (29 cases); index 1% high and 3% (34 cases); dielectric constant κ 3% low and 37% (76 cases); Tauc gap 13% low and 23% (31 cases, and 1 with no value). Over amorphous materials of all sorts, they were 1% high and 2% for 50 bond lengths, and 1% high and 13% for 53 coordination numbers. No formation energy or thermal conductivity was compared.", "properties": {"density": {"bar": "met", "least_change_taken_as_resolved": "12%"}, "Young's modulus": {"bar": "missed, with an error in a change of 21% (23% among films), against a bar of 11% and 64% for predicting no change", "least_change_taken_as_resolved": "26%"}, "refractive index": {"bar": "missed, with an error in a change of 4.1% among films, against a bar of 3.5% and 19% for predicting no change", "least_change_taken_as_resolved": "7%"}, "dielectric constant κ": {"bar": "missed, with an error in a change of 37% (45% among films), against a bar of 15% and 90% for predicting no change", "least_change_taken_as_resolved": "45%"}, "Tauc gap": {"bar": "missed, with an error in a change of 23%, against a bar of 9% and 39% for predicting no change", "least_change_taken_as_resolved": "26%"}, "mean bond length": {"bar": "missed, with an error in a change of 2.7% among films, against a bar of 2% and 22% for predicting no change", "least_change_taken_as_resolved": "4%"}, "mean coordination number": {"bar": "missed, with an error in a change of 13% (15% among films), against a bar of 10% and 69% for predicting no change", "least_change_taken_as_resolved": "17%"}}}, "atoms_in_the_cell": {"Al": 2, "La": 8, "N": 36, "O": 25, "Si": 32}, "density_g_per_cm3": 3.771, "youngs_modulus_gpa": 134.872, "mean_coordination": 4.571, "mean_bond_length_angstrom": 1.961, "formation_energy_ev_per_atom": -1.974, "static_dielectric_constant": 11.088, "refractive_index": 1.949, "tauc_gap_ev": 4.677, "bulk_modulus_gpa": 110.307, "shear_modulus_gpa": 52.025, "electronic_dielectric_constant": 3.704, "hse06_gap_between_levels_at_gamma_ev": 4.384, "failures": [], "structure_from_the_learned_potential": {"cubic_cell_side_angstrom": 10.938, "positions_angstrom": {"Al": [[1.329, 4.45, 3.152], [8.01, 8.265, 8.861]], "La": [[2.22, 8.487, 2.397], [1.282, 0.999, 0.863], [3.984, 6.537, 5.882], [6.419, 5.548, 2.512], [5.326, 2.498, 6.741], [6.892, 1.354, 2.967], [8.633, 0.568, 6.573], [7.182, 0.082, 10.273]], "N": [[3.048, 10.042, 0.673], [7.67, 3.427, 10.369], [5.234, 6.586, 8.2], [4.886, 2.303, 4.309], [1.933, 8.023, 6.927], [2.951, 3.608, 2.874], [1.975, 7.685, 0.251], [5.49, 3.496, 1.306], [3.974, 1.213, 2.037], [7.47, 7.494, 7.312], [4.878, 0.915, 10.328], [1.096, 1.653, 9.292], [7.594, 7.795, 2.276], [9.203, 9.459, 4.621], [3.945, 10.497, 4.528], [0.478, 5.566, 9.995], [5.096, 8.684, 6.25], [8.471, 3.682, 2.341], [6.534, 4.9, 6.167], [2.11, 1.162, 4.302], [9.209, 4.758, 5.05], [1.186, 2.517, 6.467], [9.423, 1.138, 8.988], [0.279, 10.372, 2.605], [1.041, 5.262, 1.488], [7.767, 2.882, 7.377], [3.509, 4.017, 5.858], [10.031, 3.767, 8.607], [8.064, 2.545, 4.767], [1.07, 4.935, 5.016], [10.497, 0.748, 5.144], [6.479, 9.558, 3.797], [10.45, 10.514, 0.027], [5.856, 10.117, 1.227], [10.304, 3.123, 0.247], [2.234, 10.935, 6.991]], "O": [[4.785, 5.203, 3.927], [3.289, 5.583, 10.24], [4.818, 7.689, 2.432], [1.179, 9.559, 4.868], [10.771, 7.245, 5.044], [4.527, 7.897, 10.44], [10.121, 8.186, 1.468], [6.253, 0.277, 5.937], [3.084, 2.811, 0.121], [10.926, 2.987, 3.695], [8.129, 1.429, 1.018], [3.382, 2.106, 8.264], [6.369, 9.214, 8.828], [2.374, 7.339, 4.391], [2.95, 9.321, 9.021], [8.57, 10.159, 2.132], [0.412, 9.818, 8.46], [5.873, 5.602, 10.724], [8.201, 7.863, 10.523], [1.674, 4.743, 7.752], [7.763, 5.287, 8.63], [10.437, 5.93, 7.201], [5.126, 3.436, 9.424], [8.905, 9.717, 8.67], [9.261, 5.803, 0.84]], "Si": [[6.062, 3.94, 10.697], [5.493, 9.936, 5.211], [5.913, 8.225, 7.617], [1.858, 9.42, 7.846], [1.849, 1.533, 7.782], [3.102, 8.732, 10.511], [1.264, 7.92, 5.435], [6.811, 5.939, 7.486], [7.897, 3.862, 5.918], [1.881, 4.073, 6.269], [8.667, 2.938, 0.81], [4.457, 0.027, 0.799], [8.794, 7.38, 0.986], [4.024, 3.797, 4.243], [5.972, 8.787, 2.27], [3.75, 1.138, 3.743], [1.845, 6.048, 0.012], [10.633, 4.897, 0.453], [10.071, 9.842, 1.484], [0.688, 1.92, 4.912], [4.687, 6.399, 9.857], [0.191, 5.063, 8.402], [10.18, 10.559, 9.312], [9.202, 3.47, 3.842], [8.124, 9.137, 3.42], [8.308, 3.758, 8.737], [10.545, 5.704, 5.573], [4.029, 2.239, 9.792], [10.507, 2.366, 9.451], [10.589, 10.306, 4.201], [3.914, 2.926, 1.589], [2.41, 10.723, 5.323]]}}, "structure_relaxed_by_dft": {"cubic_cell_side_angstrom": 10.934, "positions_angstrom": {"Al": [[1.35, 4.461, 3.147], [8.025, 8.249, 8.857]], "La": [[1.8, 8.38, 2.291], [1.301, 1.037, 0.888], [4.04, 6.568, 5.762], [6.43, 5.574, 2.43], [5.324, 2.525, 6.743], [6.883, 1.379, 2.963], [8.618, 0.597, 6.604], [7.182, 0.006, 10.316]], "N": [[2.992, 9.986, 0.733], [7.694, 3.44, 10.369], [5.229, 6.578, 8.184], [4.877, 2.294, 4.312], [1.947, 8.046, 6.893], [2.968, 3.617, 2.852], [1.935, 7.656, 0.139], [5.519, 3.461, 1.298], [3.959, 1.204, 2.043], [7.456, 7.498, 7.306], [4.844, 0.849, 10.346], [1.115, 1.662, 9.294], [7.64, 7.805, 2.302], [9.199, 9.474, 4.635], [3.955, 10.51, 4.561], [0.457, 5.542, 9.978], [5.082, 8.701, 6.284], [8.484, 3.661, 2.331], [6.534, 4.9, 6.174], [2.095, 1.16, 4.297], [9.212, 4.761, 5.038], [1.217, 2.54, 6.468], [9.432, 1.134, 8.992], [0.228, 10.451, 2.622], [1.052, 5.287, 1.48], [7.749, 2.877, 7.377], [3.522, 4.062, 5.83], [10.03, 3.75, 8.578], [8.062, 2.545, 4.769], [1.082, 4.962, 5.01], [10.488, 0.78, 5.181], [6.461, 9.533, 3.827], [10.445, 10.532, 0.04], [5.822, 10.073, 1.254], [10.319, 3.121, 0.246], [2.202, 10.931, 6.984]], "O": [[4.866, 5.157, 3.899], [3.29, 5.544, 10.2], [4.911, 7.558, 2.452], [1.15, 9.572, 4.848], [10.77, 7.258, 5.007], [4.515, 7.866, 10.456], [10.148, 8.244, 1.506], [6.262, 0.281, 5.972], [3.104, 2.802, 0.11], [10.932, 2.994, 3.695], [8.128, 1.419, 1.005], [3.4, 2.083, 8.252], [6.368, 9.19, 8.861], [2.368, 7.394, 4.319], [2.974, 9.338, 9.023], [8.521, 10.184, 2.151], [0.425, 9.788, 8.497], [5.862, 5.574, 10.69], [8.243, 7.9, 10.546], [1.675, 4.765, 7.747], [7.773, 5.287, 8.62], [10.425, 5.941, 7.186], [5.157, 3.371, 9.409], [8.9, 9.714, 8.683], [9.285, 5.83, 0.882]], "Si": [[6.077, 3.911, 10.683], [5.487, 9.944, 5.239], [5.897, 8.217, 7.641], [1.872, 9.42, 7.848], [1.854, 1.536, 7.774], [3.097, 8.722, 10.513], [1.27, 7.936, 5.41], [6.813, 5.94, 7.481], [7.896, 3.869, 5.917], [1.901, 4.102, 6.263], [8.677, 2.926, 0.803], [4.413, 10.912, 0.832], [8.821, 7.406, 1.021], [4.041, 3.792, 4.225], [5.962, 8.753, 2.302], [3.738, 1.13, 3.754], [1.845, 6.017, 10.887], [10.631, 4.893, 0.457], [10.019, 9.924, 1.502], [0.695, 1.935, 4.929], [4.679, 6.384, 9.828], [0.18, 5.054, 8.379], [10.182, 10.549, 9.318], [9.202, 3.469, 3.837], [8.108, 9.143, 3.453], [8.31, 3.753, 8.731], [10.541, 5.716, 5.559], [4.038, 2.189, 9.785], [10.518, 2.366, 9.448], [10.562, 10.348, 4.229], [3.936, 2.914, 1.582], [2.404, 10.71, 5.315]]}}, "run_times": ["melt and quench on the learned potential PET-MAD-S 1.6, 6 runs (98 to 103 atoms): 7,058 to 8,125 s each on 4 vCPUs (AMD EPYC).", "r²SCAN+rVV10 relaxation in VASP, 6 runs (98 to 103 atoms): 341 to 560 s each on 16 vCPUs (AMD EPYC, Intel Xeon).", "r²SCAN response to a field in VASP, 4 runs (98 to 103 atoms): 976 to 1,289 s each on 16 vCPUs (Intel Xeon).", "r²SCAN+rVV10 force constants in VASP, 4 runs (98 to 103 atoms): 573 to 788 s each on 16 vCPUs (AMD EPYC, Intel Xeon).", "r²SCAN+rVV10 elastic constants in VASP, 6 runs (98 to 103 atoms): 808 to 1,417 s each on 16 vCPUs (AMD EPYC, Intel Xeon).", "HSE06 levels in VASP, 4 runs (98 to 103 atoms): 156 to 310 s each on 16 vCPUs (AMD EPYC, Intel Xeon).", "r²SCAN optical spectrum in VASP, 4 runs (98 to 103 atoms): 550 to 720 s each on 16 vCPUs (Intel Xeon)."]}